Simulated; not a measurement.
{"formula": "AgCuHgSiS4", "space_group": "I-4", "property": "point defect", "of": {"defect": "P on Si's site"}, "method": {"name": "r²SCAN supercell at one k-point, searched from several starting structures in PBEsol, corrected for its size, and set against HSE06's band edges", "program": "VASP 6.6.1, with our DFT code for the band edges and the permittivity, and pydefect 0.10.1 for the correction", "known_error": "Twenty donors' levels were 0.15 eV from measured ones on average, but the seven deeper than 0.1 eV were 0.4 off and the worst 1.4; formation energies were 0.5 eV off for Schottky and Frenkel pairs, nearly all in halides, and a like calculation of neutral oxygen vacancies was 0.8 eV off."}, "notes": ["Charges from +1 to −1 were calculated, in a supercell of 48 atoms whose images lie 10.3 Å apart. There, at one mean-value k-point, away from Γ, VASP relaxed twelve defect structures with PBEsol, and then, with r²SCAN, the best at each charge that the defect held. A relaxation stops, often at its first step in the second functional, once it is predicted to gain under 4 meV more in the first or 8 meV in the second, and that gain is counted. One that runs out of steps may have up to 50 meV left. The size correction (after Kumagai and Oba) uses a static permittivity of 10.4 to 15.5 by axis.", "Only the nearest neighbours are listed, so longer bonds may be left out.", "The remaining notes are on the crystal's structure and ground state.", "r²SCAN puts Cu's and Ag's filled d levels too high, so such a compound's gap is typically 0.6 to 1.1 eV too narrow, and can close."], "caution": "Some of these results are doubtful; see the notes after them.", "structure": {"cell": {"a": 5.574, "c": 10.657}, "sites": [["Ag", "2a", 0, 0, 0], ["Cu", "2b", 0, 0, 0.5], ["Hg", "2c", 0, 0.5, 0.25], ["Si", "2d", 0, 0.5, 0.75], ["S", "8g", 0.197, 0.2662, 0.6277]], "relaxed_in": "r²SCAN", "starting_structure": "a calculated one from the Open Quantum Materials Database"}, "values": {"host_band_gap_eV": 1.46, "stable_charges": [1, 0], "transition_levels": [{"charges": "+1/0", "above_valence_band_eV": 1.45, "below_conduction_band_eV": 0.01, "kind": "shallow donor"}], "formation_energy_with_fermi_level_at_valence_band_top_eV": {"+1": -0.48, "0": 0.96}, "formation_energy_with_fermi_level_in_mid_gap_eV": 0.25, "growth_for_these_energies": {"favours_the_defect": "most", "chemical_potentials_from_elements_at_0_K_eV": {"P": -0.09, "Si": -1.4}, "in_equilibrium_with": ["the phases into which the crystal would decompose, in its place", "solid Ag₂HgSiS₄ (structure by analogy)", "solid Cu₂HgSiS₄ from the Materials Project", "solid Cu₂P₇ from the Materials Project", "solid HgS from the Materials Project", "solid SiS₂ from the Materials Project", "solid AgCu₂PS₄ from the Materials Project"]}}, "ground_state": {"method": "r²SCAN", "program": "our DFT code", "energy_above_hull_meV_per_atom": 7, "magnetic_order": "none"}, "notes_on_the_results": {"notes": ["Aligned by the mean electrostatic potential, HSE06's valence-band top lies 0.65 eV below r²SCAN's, and its conduction-band bottom 0.20 eV above r²SCAN's, whose gap is 0.62 eV with the supercell's settings. These values leave out spin–orbit coupling, which narrows the ground state's gap by 0.03 eV. Unless it is said below, a deep level stays put while those edges move, so its depth changes by that edge's shift.", "The level (+1/0) is shallow: no deeper state of its electron was found by a search that began in PBEsol, and a hydrogen-like model with a calculated band mass of 0.19 free-electron masses binds it by roughly 0.014 eV.", "At a charge of +1, it has 4 S at 2.09 Å, where Si had 4 S at 2.15 Å.", "These energies put the crystal 7 meV per atom above its competing phases of other formulas, which is within the functional's error, so it is taken as level with them, which narrows the chemical potentials' range or fixes them.", "At a charge of −1 the extra electrons spread widely from each of the search's usual starting structures that settled in PBEsol, whose conduction band lies too low. So four distorted starting structures were relaxed again at a k-point where that band lies 0.53 eV higher. The lowest structure that kept those electrons localised wasn't the best at that charge back at the usual k-point. A DX centre isn't ruled out.", "With the Fermi level at the valence-band top, the formation energy is 3.16 eV at a charge of −1. By these runs that charge is never stable, and in a larger cell the defect may not keep it.", "With the Fermi level less than 0.48 eV above the valence-band top its energy is below zero, so it would form until it had pushed the Fermi level back."]}, "run_times": {"this_property": ["Our DFT code, r²SCAN single point (8 atoms, 4×4×4 k-mesh): 6 s on 4 vCPUs (AMD EPYC).", "Our DFT code, HSE06 single point with band energies (8 atoms, 5×5×5 k-mesh, bands at 2 k-points): 60 s on 16 vCPUs (AMD EPYC).", "Our DFT code, r²SCAN single point with band energies (8 atoms, 128 k-points, bands at 4 k-points): 11 s on 4 vCPUs (AMD EPYC).", "Our DFT code, r²SCAN DFPT Γ-point phonons, permittivity and Born charges with their ground state (8 atoms, 245 k-points, 980-point k-mesh for the density and further k-points of its own for the field's response): 62 s on 16 vCPUs (AMD EPYC).", "pydefect, finite-size charge corrections, 12 runs: 2 to 4 s each on 4 vCPUs, summing to 27 s.", "Its runs, timed or not, include those on the perfect crystal, and any on an element, but not those behind its hull of competing phases."]}}